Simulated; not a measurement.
{"formula": "PrAu2Al2", "space_group": "P4/nmm", "property": "barrier to an atom's migration", "of": {"atom": "Al", "mechanism": "interstitial", "path": "the easiest"}, "method": {"name": "a search for hops in the learned potential PET-OMat, which gave no path to be calculated in r²SCAN", "program": "UPET 0.3.1 and ASE 3.30", "known_error": "For self-interstitials in our tests, plain r²SCAN was within 0.06 eV of the measured barrier in four pure metals, and 0.8 eV above it in platinum."}, "notes": ["The search ran in the learned potential PET-OMat, in a supercell of 80 atoms that repeats every 12.5 Å, with the crystal's lattice held. The interstitial and its saddles were then relaxed again in a cell of 320 atoms (17.7 Å), whose energies are given.", "Within one search, any second potential only recalculates the energies, with no atom moved, and its figures aren't given here.", "The values leave out spin–orbit coupling.", "The remaining notes are on the crystal's structure and ground state.", "Pr is calculated as trivalent, with its 4f electrons held in the core, so their moment and levels are left out. Its PAW file is pslibrary's, regenerated with an added f projector that was set by agreement with VASP.", "The ground state's values with spin–orbit coupling are our DFT code's without it, plus the changes that VASP finds in r²SCAN, since our DFT code can't add it with our PAW files that hold 4f electrons in the core."], "values": {"barrier_eV": null}, "structure": {"origin_choice": 2, "cell": {"a": 4.416, "c": 10.448}, "sites": [["Pr", "2c", 0.25, 0.25, 0.2494], ["Au", "2a", 0.75, 0.25, 0], ["Au", "2c", 0.25, 0.25, 0.6296], ["Al", "2b", 0.75, 0.25, 0.5], ["Al", "2c", 0.25, 0.25, 0.87]], "relaxed_in": "r²SCAN", "starting_structure": "a calculated one from the Materials Project"}, "ground_state": {"method": "r²SCAN", "program": "our DFT code", "energy_above_hull_meV_per_atom": 0, "magnetic_order_without_4f_moments": "none"}, "notes_on_the_results": {"notes": ["No barrier is given, since in the learned potential PET-OMat the extra Al takes a site of Au and pushes that atom out, which would then move on in its place.", "The interstitial can rest in several forms. Form A is at (0.25, 0.75, 0.02), with 1 Au at 2.48 Å and 4 Al at 2.63 to 2.89 Å (1 atom of Au has moved 2.2 Å). Form B, which is 0.41 eV higher, is at (0.25, 0.75, 0.25), with 3 Au at 2.53 to 2.57 Å, 3 Al at 2.69 Å and 2 Pr at 2.74 Å. Form C, which is 0.54 eV higher, is at (0.06, 0.25, 0.01), with 3 Au at 2.32 to 2.48 Å and 1 Al at 2.39 Å. Form D, which is 0.73 eV higher, is a pair of Al atoms 2.43 Å apart that share one Al2 site.", "Energies are counted from the interstitial's lowest form. The interstitial's lowest hops are one from form C to form C, of 1.17 Å along ⟨110⟩, with its saddle at 0.64 eV; one from form C to form D, in which 2 atoms move together, by 1.52 and 1.19 Å, at 0.76 eV; one from form A to form D, in which 2 atoms move together, by 1.50 and 1.19 Å, at 0.78 eV; one from form A to form C, of 1.38 Å in the ac plane, at 0.84 eV; one from form B to form C, in which 2 atoms move together, by 2.54 and 1.67 Å, at 0.84 eV. Of 40 candidate hops, 26 were followed to a saddle, and 18 of those proved to be several hops in a row. The search dropped 9 of the 40 beforehand, for lying over about 5 eV halfway or for sliding to another resting place.", "As the potential relaxes them, without DFT, the hops that it followed to a saddle cross the crystal in the ab plane at 0.78 eV, which fails a check and may be far off. That figure doesn't count as a value. As the potential relaxes it, a form of the interstitial has equivalent places 0.5 Å apart, which the search counts as one. No saddle was sought for the step between them, so if the path needs that step, the barrier may be higher. Every barrier, place, length and energy here, but the perfect crystal's, comes from structures that the learned potential relaxed and DFT didn't."]}, "run_times": {"this_property": ["The learned potential PET-OMat, relaxations and nudged elastic bands for an interstitial's hops, then single points of the smaller cell in MACE-MPA-0 (81 atoms, at least 26 paths, minima and saddles relaxed again with 321 atoms): 3.1 h on 16 vCPUs (AMD EPYC)."]}}